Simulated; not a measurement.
{"formula": "Mg2Ga2Se4S", "space_group": "P-3m1", "property": "orbital make-up of the electronic states", "method": {"name": "r²SCAN+rVV10, with Löwdin's projections of the states", "program": "our DFT code", "known_error": "In our tests on 61 crystals, our DFT code and VASP agreed within 0.05 eV on a centre and 1 point on a share nine times in ten, but another choice of orbitals often changes a share by 10 to 60% of itself, and typically moves a centre by 0.1 eV, or by 0.3 for an early metal's d and 0.7 for a metal's p."}, "notes": ["Our DFT code projects the states on free atoms' orbitals, made orthogonal by Löwdin's method, and our own script averages over energy, so counts and shares are approximate.", "A shell's centre is the mean energy of the middle 80% of its filled states, over all its element's atoms, and its marks are the means around their 10% and 90% points. Its count includes its share of the bonds, so a formally empty shell has one too.", "Energies are from the valence-band top, and states are counted down to −17 eV. A shell may have gaps between its marks, so its centre is a mean and needn't be a level. Weight in a distant band can pull a mark far out, and the centre too.", "The shares of the highest filled and the lowest empty state are means over any states that are degenerate with them. Those within 0.3 eV can differ, since a flatter band nearby can outweigh that state.", "The rest of the states lies in shells that aren't named, such as most elements' outer s, or in no orbital, as between the atoms. Most metals' empty p shells aren't projected on, so their neighbours' counts and shares take in part of that weight.", "These states are calculated without spin–orbit coupling, which would split Se 4p.", "The remaining notes are on the crystal's structure and ground state.", "The gap in r²SCAN+rVV10 is typically 20 to 30% too narrow, by our tests."], "values": {"filled_shells": {"Ga 4s": {"electrons_per_atom": 1.0, "centre_eV": -7.6, "lower_mark_eV": -13.8, "upper_mark_eV": -4.9}, "Ga 4p": {"electrons_per_atom": 1.7, "centre_eV": null, "lower_mark_eV": null, "upper_mark_eV": -2.3}, "Se 4p": {"electrons_per_atom": 4.7, "centre_eV": -2.66, "lower_mark_eV": -5.6, "upper_mark_eV": -0.7}, "S 3p": {"electrons_per_atom": 5.4, "centre_eV": -2.48, "lower_mark_eV": -4.4, "upper_mark_eV": -1.1}}, "shares_within_0.3_eV_of_the_valence_band_top_percent": {"Se 4p": 91, "S 3p": 6, "Ga 4p": 1, "the rest": 2}, "shares_within_0.3_eV_of_the_conduction_band_bottom_percent": {"Ga 4s": 40, "Se 4p": 19, "Ga 4p": 14, "S 3p": 1, "the rest": 26}, "shares_of_the_highest_filled_state_percent": {"Se 4p": 91, "S 3p": 6, "Ga 4p": 2, "the rest": 1}, "shares_of_the_lowest_empty_state_percent": {"Ga 4s": 42, "Se 4p": 15, "Ga 4p": 14, "the rest": 29}}, "structure": {"cell": {"a": 3.838, "c": 15.874}, "sites": [["Mg", "2d", "1/3", "2/3", 0.0936], ["Ga", "2d", "1/3", "2/3", 0.6725], ["Se", "2d", "1/3", "2/3", 0.3966], ["Se", "2d", "1/3", "2/3", 0.8175], ["S", "1a", 0, 0, 0]], "relaxed_in": "r²SCAN+rVV10", "starting_structure": "a calculated one, made by putting other elements into a structure from the Materials Project or the Crystallography Open Database and relaxing it with the learned potential PET-OMat"}, "ground_state": {"method": "r²SCAN+rVV10", "program": "our DFT code", "energy_above_hull_meV_per_atom": 21, "magnetic_order": "none"}, "notes_on_the_results": {"notes": ["Part of Ga 4p lies far down, among the s bands, which pull its lower mark down to −13.5 eV, and can pull its centre too, which comes out at −6.04 eV, so neither is given as a value."]}, "run_times": {"this_property": ["Our DFT code, r²SCAN+rVV10 single point with density of states (9 atoms, 192 k-points, 1,156-point k-mesh for the density of states): 13 s on 16 vCPUs (AMD EPYC)."]}}